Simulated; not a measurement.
{"series": "Core levels after adsorption of Hacac on the bare (100) faces of group IV", "what_changes": "the crystal", "about": "These values are gathered from the members' own records, and the series may have further members that aren't given here. A pair of members is compared in the methods that have both. The methods disagree on it if two put it in opposite orders, each by more than any stated margin, and it's otherwise too close to tell if one is within that margin. Signs are counted likewise. A percentage is null where the mean size is within the margin. Agreement between methods doesn't show that they're right.", "quantities": [{"quantity": "O 1s binding energy from the clean face's vacuum level, in eV", "methods_and_checks": ["Plane-wave PAW DFT in VASP 6.6.1, as the difference of total energies with and without a core hole, corrected on a surface for the hole's periodic images. Each functional takes the same structure, which r²SCAN+rVV10 in our DFT code relaxed, mostly from a learned potential's proposal. Each element's binding energies are tied to one measured line, so the functionals' agreement on their size shows little, and it's their changes between members that test them. The runs have a frozen core, and on our test molecules r²SCAN's 2p shifts of Al, Si, P and S were on average 6 to 7% larger than all-electron PySCF's, by up to 0.6 eV, and some metals' were off by as large a share or more. A small shift whose initial- and final-state parts nearly cancel can be off by a larger one. A member with unlike atoms of an element gives the sort that its note names. Unless the quantity names an element, that atom can be of another element from one member to the next, as the one that binds comes first. Outside metals each face has its own zero, its vacuum level, so a change of binding energy between faces includes that of their potentials, and spectra wouldn't show it as it stands. Members can differ in their site and coverage, and their own records have the known errors."], "members": [{"member": "bare diamond(100), with symmetric dimers (2×1)", "note": "1s of O in Hacac, bonded to C, and to C of the surface", "r²SCAN": 537.98, "HSE06": 537.98, "PBEsol": 538.1}, {"member": "bare Si(100), with buckled dimers (p(2×2))", "note": "1s of O in Hacac, bonded to C, and to Si of the surface", "r²SCAN": 536.96, "HSE06": 536.87, "PBEsol": 537.0}, {"member": "bare Si₀.₅Ge₀.₅(100), with buckled dimers (p(2×2))", "note": "1s of O in Hacac, bonded to C, and to Si of the surface", "r²SCAN": 536.83, "HSE06": 536.72, "PBEsol": 536.87}, {"member": "bare Ge(100), with buckled dimers (p(2×2))", "note": "1s of O in Hacac, bonded to C, and to Ge of the surface", "r²SCAN": 536.0, "HSE06": 535.9, "PBEsol": 536.09}], "agreement": {"margin": 0.1, "all methods": {"on_each_member's_sign": {"agree": 4, "disagree": 0}, "on_each_pair's_order": {"agree": 6, "disagree": 0}}, "HSE06 against r²SCAN": {"on_each_member's_sign": {"agree": 4, "disagree": 0}, "on_each_pair's_order": {"agree": 6, "disagree": 0}, "mean_difference": -0.075, "mean_absolute_difference_as_percent_of_the_mean_size": 0.0, "mean_absolute_difference_in_changes_between_members_as_percent_of_their_mean_size": 5.6}, "PBEsol against r²SCAN": {"on_each_member's_sign": {"agree": 4, "disagree": 0}, "on_each_pair's_order": {"agree": 6, "disagree": 0}, "mean_difference": 0.0725, "mean_absolute_difference_as_percent_of_the_mean_size": 0.0, "mean_absolute_difference_in_changes_between_members_as_percent_of_their_mean_size": 4.8}}}, {"quantity": "shift from free Hacac's O bonded to C, in eV", "methods_and_checks": ["Plane-wave PAW DFT in VASP 6.6.1, as the difference of total energies with and without a core hole, corrected on a surface for the hole's periodic images. Each functional takes the same structure, which r²SCAN+rVV10 in our DFT code relaxed, mostly from a learned potential's proposal. Each element's binding energies are tied to one measured line, so the functionals' agreement on their size shows little, and it's their changes between members that test them. The runs have a frozen core, and on our test molecules r²SCAN's 2p shifts of Al, Si, P and S were on average 6 to 7% larger than all-electron PySCF's, by up to 0.6 eV, and some metals' were off by as large a share or more. A small shift whose initial- and final-state parts nearly cancel can be off by a larger one. A member with unlike atoms of an element gives the sort that its note names. Unless the quantity names an element, that atom can be of another element from one member to the next, as the one that binds comes first. Outside metals each face has its own zero, its vacuum level, so a change of binding energy between faces includes that of their potentials, and spectra wouldn't show it as it stands. Members can differ in their site and coverage, and their own records have the known errors."], "members": [{"member": "bare diamond(100), with symmetric dimers (2×1)", "note": "1s of O in Hacac, bonded to C, and to C of the surface; counted from free Hacac's O bonded to C", "HSE06": 0.79}, {"member": "bare Si(100), with buckled dimers (p(2×2))", "note": "1s of O in Hacac, bonded to C, and to Si of the surface; counted from free Hacac's O bonded to C", "HSE06": -0.32, "PBEsol": -0.33}, {"member": "bare Si₀.₅Ge₀.₅(100), with buckled dimers (p(2×2))", "note": "1s of O in Hacac, bonded to C, and to Si of the surface; counted from free Hacac's O bonded to C", "HSE06": -0.46, "PBEsol": -0.46}, {"member": "bare Ge(100), with buckled dimers (p(2×2))", "note": "1s of O in Hacac, bonded to C, and to Ge of the surface; counted from free Hacac's O bonded to C", "HSE06": -1.29, "PBEsol": -1.24}]}, {"quantity": "C 1s binding energy from the clean face's vacuum level, in eV", "methods_and_checks": ["Plane-wave PAW DFT in VASP 6.6.1, as the difference of total energies with and without a core hole, corrected on a surface for the hole's periodic images. Each functional takes the same structure, which r²SCAN+rVV10 in our DFT code relaxed, mostly from a learned potential's proposal. Each element's binding energies are tied to one measured line, so the functionals' agreement on their size shows little, and it's their changes between members that test them. The runs have a frozen core, and on our test molecules r²SCAN's 2p shifts of Al, Si, P and S were on average 6 to 7% larger than all-electron PySCF's, by up to 0.6 eV, and some metals' were off by as large a share or more. A small shift whose initial- and final-state parts nearly cancel can be off by a larger one. A member with unlike atoms of an element gives the sort that its note names. Unless the quantity names an element, that atom can be of another element from one member to the next, as the one that binds comes first. Outside metals each face has its own zero, its vacuum level, so a change of binding energy between faces includes that of their potentials, and spectra wouldn't show it as it stands. Members can differ in their site and coverage, and their own records have the known errors."], "members": [{"member": "bare diamond(100), with symmetric dimers (2×1)", "note": "1s of C in Hacac, bonded to O and 2 C, and to C of the surface", "r²SCAN": 291.82, "HSE06": 291.9, "PBEsol": 291.89}, {"member": "bare Si(100), with buckled dimers (p(2×2))", "note": "1s of C in Hacac, bonded to O and 2 C, and to Si of the surface", "r²SCAN": 290.64, "HSE06": 290.68, "PBEsol": 290.7}, {"member": "bare Si₀.₅Ge₀.₅(100), with buckled dimers (p(2×2))", "note": "1s of C in Hacac, bonded to O and 2 C, and to Ge of the surface", "r²SCAN": 290.51, "HSE06": 290.52, "PBEsol": 290.58}, {"member": "bare Ge(100), with buckled dimers (p(2×2))", "note": "1s of C in Hacac, bonded to O and 2 C, and to Ge of the surface", "r²SCAN": 290.29, "HSE06": 290.31, "PBEsol": 290.38}], "agreement": {"margin": 0.1, "all methods": {"on_each_member's_sign": {"agree": 4, "disagree": 0}, "on_each_pair's_order": {"agree": 6, "disagree": 0}}, "HSE06 against r²SCAN": {"on_each_member's_sign": {"agree": 4, "disagree": 0}, "on_each_pair's_order": {"agree": 6, "disagree": 0}, "mean_difference": 0.0375, "mean_absolute_difference_as_percent_of_the_mean_size": 0.0, "mean_absolute_difference_in_changes_between_members_as_percent_of_their_mean_size": 4.9}, "PBEsol against r²SCAN": {"on_each_member's_sign": {"agree": 4, "disagree": 0}, "on_each_pair's_order": {"agree": 6, "disagree": 0}, "mean_difference": 0.0725, "mean_absolute_difference_as_percent_of_the_mean_size": 0.0, "mean_absolute_difference_in_changes_between_members_as_percent_of_their_mean_size": 1.9}}}, {"quantity": "shift from free Hacac's C bonded to O and 2 C, in eV", "methods_and_checks": ["Plane-wave PAW DFT in VASP 6.6.1, as the difference of total energies with and without a core hole, corrected on a surface for the hole's periodic images. Each functional takes the same structure, which r²SCAN+rVV10 in our DFT code relaxed, mostly from a learned potential's proposal. Each element's binding energies are tied to one measured line, so the functionals' agreement on their size shows little, and it's their changes between members that test them. The runs have a frozen core, and on our test molecules r²SCAN's 2p shifts of Al, Si, P and S were on average 6 to 7% larger than all-electron PySCF's, by up to 0.6 eV, and some metals' were off by as large a share or more. A small shift whose initial- and final-state parts nearly cancel can be off by a larger one. A member with unlike atoms of an element gives the sort that its note names. Unless the quantity names an element, that atom can be of another element from one member to the next, as the one that binds comes first. Outside metals each face has its own zero, its vacuum level, so a change of binding energy between faces includes that of their potentials, and spectra wouldn't show it as it stands. Members can differ in their site and coverage, and their own records have the known errors."], "members": [{"member": "bare diamond(100), with symmetric dimers (2×1)", "note": "1s of C in Hacac, bonded to O and 2 C, and to C of the surface; counted from free Hacac's C bonded to O and 2 C (the mean of 2 such atoms, at 292.87 eV in r²SCAN)", "r²SCAN": -1.05, "HSE06": -1.15, "PBEsol": -0.96}, {"member": "bare Si(100), with buckled dimers (p(2×2))", "note": "1s of C in Hacac, bonded to O and 2 C, and to Si of the surface; counted from free Hacac's C bonded to O and 2 C (the one at 292.87 eV in r²SCAN, 1.31, 1.38 and 1.49 Å from its heavy neighbours)", "r²SCAN": -2.23, "HSE06": -2.33, "PBEsol": -2.16}, {"member": "bare Si₀.₅Ge₀.₅(100), with buckled dimers (p(2×2))", "note": "1s of C in Hacac, bonded to O and 2 C, and to Ge of the surface; counted from free Hacac's C bonded to O and 2 C (the one at 292.87 eV in r²SCAN, 1.31, 1.38 and 1.49 Å from its heavy neighbours)", "r²SCAN": -2.36, "HSE06": -2.49, "PBEsol": -2.29}, {"member": "bare Ge(100), with buckled dimers (p(2×2))", "note": "1s of C in Hacac, bonded to O and 2 C, and to Ge of the surface; counted from free Hacac's C bonded to O and 2 C (the one at 292.87 eV in r²SCAN, 1.31, 1.38 and 1.49 Å from its heavy neighbours)", "r²SCAN": -2.58, "HSE06": -2.71, "PBEsol": -2.49}], "agreement": {"margin": 0.1, "all methods": {"on_each_member's_sign": {"agree": 4, "disagree": 0}, "on_each_pair's_order": {"agree": 6, "disagree": 0}}, "HSE06 against r²SCAN": {"on_each_member's_sign": {"agree": 4, "disagree": 0}, "on_each_pair's_order": {"agree": 6, "disagree": 0}, "mean_difference": -0.115, "mean_absolute_difference_as_percent_of_the_mean_size": 5.6, "mean_absolute_difference_in_changes_between_members_as_percent_of_their_mean_size": 2.5}, "PBEsol against r²SCAN": {"on_each_member's_sign": {"agree": 4, "disagree": 0}, "on_each_pair's_order": {"agree": 6, "disagree": 0}, "mean_difference": 0.08, "mean_absolute_difference_as_percent_of_the_mean_size": 3.9, "mean_absolute_difference_in_changes_between_members_as_percent_of_their_mean_size": 1.7}}}, {"quantity": "shift from free Hacac's C bonded to H and 2 C, in eV", "methods_and_checks": ["Plane-wave PAW DFT in VASP 6.6.1, as the difference of total energies with and without a core hole, corrected on a surface for the hole's periodic images. Each functional takes the same structure, which r²SCAN+rVV10 in our DFT code relaxed, mostly from a learned potential's proposal. Each element's binding energies are tied to one measured line, so the functionals' agreement on their size shows little, and it's their changes between members that test them. The runs have a frozen core, and on our test molecules r²SCAN's 2p shifts of Al, Si, P and S were on average 6 to 7% larger than all-electron PySCF's, by up to 0.6 eV, and some metals' were off by as large a share or more. A small shift whose initial- and final-state parts nearly cancel can be off by a larger one. A member with unlike atoms of an element gives the sort that its note names. Unless the quantity names an element, that atom can be of another element from one member to the next, as the one that binds comes first. Outside metals each face has its own zero, its vacuum level, so a change of binding energy between faces includes that of their potentials, and spectra wouldn't show it as it stands. Members can differ in their site and coverage, and their own records have the known errors."], "members": [{"member": "bare diamond(100), with symmetric dimers (2×1)", "note": "1s of C in Hacac, bonded to H and 2 C, and to C of the surface; counted from free Hacac's C bonded to H and 2 C", "r²SCAN": 0.13, "HSE06": 0.19, "PBEsol": 0.11}, {"member": "bare Si(100), with buckled dimers (p(2×2))", "note": "1s of C in Hacac, bonded to H and 2 C; counted from free Hacac's C bonded to H and 2 C", "r²SCAN": -1.14, "HSE06": -1.15, "PBEsol": -1.17}, {"member": "bare Si₀.₅Ge₀.₅(100), with buckled dimers (p(2×2))", "note": "1s of C in Hacac, bonded to H and 2 C; counted from free Hacac's C bonded to H and 2 C", "r²SCAN": -1.2, "HSE06": -1.22, "PBEsol": -1.24}, {"member": "bare Ge(100), with buckled dimers (p(2×2))", "note": "1s of C in Hacac, bonded to H and 2 C; counted from free Hacac's C bonded to H and 2 C", "r²SCAN": -1.64, "HSE06": -1.66, "PBEsol": -1.65}], "agreement": {"margin": 0.1, "all methods": {"on_each_member's_sign": {"agree": 4, "disagree": 0}, "on_each_pair's_order": {"agree": 5, "disagree": 0, "too_close_to_tell": 1}}, "HSE06 against r²SCAN": {"on_each_member's_sign": {"agree": 4, "disagree": 0}, "on_each_pair's_order": {"agree": 5, "disagree": 0, "too_close_to_tell": 1}, "mean_difference": 0.0025, "mean_absolute_difference_as_percent_of_the_mean_size": 2.7, "mean_absolute_difference_in_changes_between_members_as_percent_of_their_mean_size": 4.7}, "PBEsol against r²SCAN": {"on_each_member's_sign": {"agree": 4, "disagree": 0}, "on_each_pair's_order": {"agree": 5, "disagree": 0, "too_close_to_tell": 1}, "mean_difference": -0.025, "mean_absolute_difference_as_percent_of_the_mean_size": 2.4, "mean_absolute_difference_in_changes_between_members_as_percent_of_their_mean_size": 1.9}}}, {"quantity": "shift from free Hacac's O bonded to H and C, in eV", "methods_and_checks": ["Plane-wave PAW DFT in VASP 6.6.1, as the difference of total energies with and without a core hole, corrected on a surface for the hole's periodic images. Each functional takes the same structure, which r²SCAN+rVV10 in our DFT code relaxed, mostly from a learned potential's proposal. Each element's binding energies are tied to one measured line, so the functionals' agreement on their size shows little, and it's their changes between members that test them. The runs have a frozen core, and on our test molecules r²SCAN's 2p shifts of Al, Si, P and S were on average 6 to 7% larger than all-electron PySCF's, by up to 0.6 eV, and some metals' were off by as large a share or more. A small shift whose initial- and final-state parts nearly cancel can be off by a larger one. A member with unlike atoms of an element gives the sort that its note names. Unless the quantity names an element, that atom can be of another element from one member to the next, as the one that binds comes first. Outside metals each face has its own zero, its vacuum level, so a change of binding energy between faces includes that of their potentials, and spectra wouldn't show it as it stands. Members can differ in their site and coverage, and their own records have the known errors."], "members": [{"member": "bare diamond(100), with symmetric dimers (2×1)", "note": "1s of O in Hacac, bonded to H and C; counted from free Hacac's O bonded to H and C", "r²SCAN": -1.27, "HSE06": -1.28, "PBEsol": -1.28}, {"member": "bare Si(100), with buckled dimers (p(2×2))", "note": "1s of O in Hacac, bonded to H and C; counted from free Hacac's O bonded to H and C", "r²SCAN": -1.65, "HSE06": -1.67, "PBEsol": -1.67}, {"member": "bare Si₀.₅Ge₀.₅(100), with buckled dimers (p(2×2))", "note": "1s of O in Hacac, bonded to H and C; counted from free Hacac's O bonded to H and C", "r²SCAN": -1.68, "HSE06": -1.73, "PBEsol": -1.71}, {"member": "bare Ge(100), with buckled dimers (p(2×2))", "note": "1s of O in Hacac, bonded to H and C; counted from free Hacac's O bonded to H and C", "r²SCAN": -1.94, "HSE06": -1.99, "PBEsol": -1.95}], "agreement": {"margin": 0.1, "all methods": {"on_each_member's_sign": {"agree": 4, "disagree": 0}, "on_each_pair's_order": {"agree": 5, "disagree": 0, "too_close_to_tell": 1}}, "HSE06 against r²SCAN": {"on_each_member's_sign": {"agree": 4, "disagree": 0}, "on_each_pair's_order": {"agree": 5, "disagree": 0, "too_close_to_tell": 1}, "mean_difference": -0.0325, "mean_absolute_difference_as_percent_of_the_mean_size": 2.0, "mean_absolute_difference_in_changes_between_members_as_percent_of_their_mean_size": 7.4}, "PBEsol against r²SCAN": {"on_each_member's_sign": {"agree": 4, "disagree": 0}, "on_each_pair's_order": {"agree": 5, "disagree": 0, "too_close_to_tell": 1}, "mean_difference": -0.0175, "mean_absolute_difference_as_percent_of_the_mean_size": 1.1, "mean_absolute_difference_in_changes_between_members_as_percent_of_their_mean_size": 3.4}}}, {"quantity": "shift from free Hacac's C bonded to 3 H and C, in eV", "methods_and_checks": ["Plane-wave PAW DFT in VASP 6.6.1, as the difference of total energies with and without a core hole, corrected on a surface for the hole's periodic images. Each functional takes the same structure, which r²SCAN+rVV10 in our DFT code relaxed, mostly from a learned potential's proposal. Each element's binding energies are tied to one measured line, so the functionals' agreement on their size shows little, and it's their changes between members that test them. The runs have a frozen core, and on our test molecules r²SCAN's 2p shifts of Al, Si, P and S were on average 6 to 7% larger than all-electron PySCF's, by up to 0.6 eV, and some metals' were off by as large a share or more. A small shift whose initial- and final-state parts nearly cancel can be off by a larger one. A member with unlike atoms of an element gives the sort that its note names. Unless the quantity names an element, that atom can be of another element from one member to the next, as the one that binds comes first. Outside metals each face has its own zero, its vacuum level, so a change of binding energy between faces includes that of their potentials, and spectra wouldn't show it as it stands. Members can differ in their site and coverage, and their own records have the known errors."], "members": [{"member": "bare diamond(100), with symmetric dimers (2×1)", "note": "1s of C in Hacac, bonded to 3 H and C; the mean of 1 at -1.49 and 1 at -0.50 in r²SCAN; counted from free Hacac's C bonded to 3 H and C (the one at 291.21 eV in r²SCAN, 1.49 Å from its heavy neighbour) and free Hacac's C bonded to 3 H and C (the one at 290.88 eV in r²SCAN, 1.50 Å from its heavy neighbour)", "r²SCAN": -1.0, "HSE06": -1.05, "PBEsol": -1.01}, {"member": "bare Si(100), with buckled dimers (p(2×2))", "note": "1s of C in Hacac, bonded to 3 H and C; counted from free Hacac's C bonded to 3 H and C (the one at 291.21 eV in r²SCAN, 1.49 Å from its heavy neighbour). Of its like atoms that share a line, only the one with the hole gives the shift. They differ in the gas, so a step to another member can include a change of atom.", "r²SCAN": -1.5, "HSE06": -1.54, "PBEsol": -1.53}, {"member": "bare Si₀.₅Ge₀.₅(100), with buckled dimers (p(2×2))", "note": "1s of C in Hacac, bonded to 3 H and C; counted from free Hacac's C bonded to 3 H and C (the one at 291.21 eV in r²SCAN, 1.49 Å from its heavy neighbour). Of its like atoms that share a line, only the one with the hole gives the shift. They differ in the gas, so a step to another member can include a change of atom.", "r²SCAN": -1.59, "HSE06": -1.65, "PBEsol": -1.62}, {"member": "bare Ge(100), with buckled dimers (p(2×2))", "note": "1s of C in Hacac, bonded to 3 H and C; counted from free Hacac's C bonded to 3 H and C (the one at 290.88 eV in r²SCAN, 1.50 Å from its heavy neighbour). Of its like atoms that share a line, only the one with the hole gives the shift. They differ in the gas, so a step to another member can include a change of atom.", "r²SCAN": -1.38, "HSE06": -1.48, "PBEsol": -1.4}], "agreement": {"margin": 0.1, "all methods": {"on_each_member's_sign": {"agree": 4, "disagree": 0}, "on_each_pair's_order": {"agree": 4, "disagree": 0, "too_close_to_tell": 2}}, "HSE06 against r²SCAN": {"on_each_member's_sign": {"agree": 4, "disagree": 0}, "on_each_pair's_order": {"agree": 4, "disagree": 0, "too_close_to_tell": 2}, "mean_difference": -0.0625, "mean_absolute_difference_as_percent_of_the_mean_size": 4.6, "mean_absolute_difference_in_changes_between_members_as_percent_of_their_mean_size": 10.1}, "PBEsol against r²SCAN": {"on_each_member's_sign": {"agree": 4, "disagree": 0}, "on_each_pair's_order": {"agree": 5, "disagree": 0, "too_close_to_tell": 1}, "mean_difference": -0.0225, "mean_absolute_difference_as_percent_of_the_mean_size": 1.6, "mean_absolute_difference_in_changes_between_members_as_percent_of_their_mean_size": 3.7}}}, {"quantity": "shift from the substrate's own line, of a surface atom that the species has changed, in eV", "methods_and_checks": ["Plane-wave PAW DFT in VASP 6.6.1, as the difference of total energies with and without a core hole, corrected on a surface for the hole's periodic images. Each functional takes the same structure, which r²SCAN+rVV10 in our DFT code relaxed, mostly from a learned potential's proposal. Each element's binding energies are tied to one measured line, so the functionals' agreement on their size shows little, and it's their changes between members that test them. The runs have a frozen core, and on our test molecules r²SCAN's 2p shifts of Al, Si, P and S were on average 6 to 7% larger than all-electron PySCF's, by up to 0.6 eV, and some metals' were off by as large a share or more. A small shift whose initial- and final-state parts nearly cancel can be off by a larger one. A member with unlike atoms of an element gives the sort that its note names. Unless the quantity names an element, that atom can be of another element from one member to the next, as the one that binds comes first. Outside metals each face has its own zero, its vacuum level, so a change of binding energy between faces includes that of their potentials, and spectra wouldn't show it as it stands. Members can differ in their site and coverage, and their own records have the known errors."], "members": [{"member": "bare diamond(100), with symmetric dimers (2×1)", "note": "1s of surface C bonded to 3 C, and to O of the species", "r²SCAN": 0.88, "HSE06": 0.95, "PBEsol": 0.86}, {"member": "bare Si(100), with buckled dimers (p(2×2))", "note": "2p3/2 of surface Si bonded to 3 Si, and to O of the species", "r²SCAN": 0.7, "HSE06": 0.69, "PBEsol": 0.63}, {"member": "bare Si₀.₅Ge₀.₅(100), with buckled dimers (p(2×2))", "note": "3d5/2 of surface Ge bonded to 2 Si and Ge, and to C of the species", "r²SCAN": -0.05, "HSE06": -0.02, "PBEsol": -0.04}, {"member": "bare Ge(100), with buckled dimers (p(2×2))", "note": "3d5/2 of surface Ge bonded to 3 Ge, and to O of the species", "r²SCAN": 0.36, "PBEsol": 0.33}]}]}